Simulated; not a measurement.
{"formula": "C7H7ClN2O3", "space_group": "C2/c", "property": "Bader charges", "method": {"name": "r²SCAN+rVV10, with Bader's analysis of the density", "program": "our DFT code", "known_error": "In our tests on over 100 crystals, our DFT code's and VASP's mean charges of an element differed by 0.01 e in the median, and by about 0.3 e at most, in perchlorates, where our DFT code's match a calculation with all the electrons."}, "notes": ["Sites are numbered by element in the order of the structure's list, and are given only where an element's atoms differ by 0.05 e or more.", "A Bader charge is not an oxidation state: in a salt it's usually smaller, and in an alloy it also counts how the atoms share the space.", "Our own script averages the atoms' charges, and gives any maximum of the density on a bond between two like atoms of a non-metal or metalloid to those atoms.", "The remaining notes are on the crystal's structure and ground state.", "In a crystal of molecules, the gap in r²SCAN+rVV10 was typically 35 to 45% narrower than by G₀W₀ in our tests."], "values": {"mean_charges_e": {"C": 0.31, "H": 0.34, "O": -1.23, "N": -0.05, "Cl": -0.75}, "charges_of_unlike_sites_e": {"C1": 0.01, "C2": 1.73, "C3": 0.0, "C4": 0.04, "C5": 0.02, "C6": 0.31, "C7": 0.02, "H1": 0.62, "H2": 0.12, "H3": 0.15, "H4": 0.12, "H5": 0.17, "H6": 0.63, "H7": 0.59, "N1": -0.42, "N2": 0.32}, "mean_basin_volumes_Å3": {"C": 9.6, "H": 4.0, "O": 17.8, "N": 13.6, "Cl": 33.6}}, "structure": {"cell": {"a": 25.11, "b": 4.912, "c": 14.545, "beta": 110.14}, "sites": [["C", "8f", 0.0708, 0.0586, 0.062], ["C", "8f", 0.0736, 0.2709, 0.9056], ["C", "8f", 0.0914, 0.1309, 0.6374], ["C", "8f", 0.091, 0.064, 0.9847], ["C", "8f", 0.1329, 0.3176, 0.6369], ["C", "8f", 0.1323, 0.1301, 0.486], ["C", "8f", 0.154, 0.3213, 0.5605], ["H", "8f", 0.0194, 0.4504, 0.3487], ["H", "8f", 0.0391, 0.2063, 0.0637], ["H", "8f", 0.0747, 0.1308, 0.6968], ["H", "8f", 0.1494, 0.4632, 0.6957], ["H", "8f", 0.1857, 0.4666, 0.5562], ["H", "8f", 0.2434, 0.0314, 0.2345], ["H", "8f", 0.2441, 0.1992, 0.144], ["O", "8f", 0.0289, 0.4126, 0.9043], ["O", "8f", 0.1008, 0.3056, 0.8515], ["O", "8f", 0.2345, 0.211, 0.2034], ["N", "8f", 0.1517, 0.1509, 0.4087], ["N", "8f", 0.17, 0.2058, 0.3522], ["Cl", "4c", 0.25, 0.25, 0], ["Cl", "4e", 0, 0.1721, 0.25]], "relaxed_in": "r²SCAN+rVV10", "starting_structure": "a measured one from the Crystallography Open Database"}, "ground_state": {"method": "r²SCAN+rVV10", "program": "our DFT code", "energy_above_hull_meV_per_atom": 307, "magnetic_order": "none"}, "notes_on_the_results": {"notes": ["The remaining notes are on the crystal's structure and ground state.", "Its volume ends 7% smaller than in the measured structure from which it began. The calculation leaves out thermal and zero-point expansion."]}, "run_times": {"this_property": ["Our DFT code, r²SCAN+rVV10 single point with Bader charges (80 atoms, 60 k-points): 84 s on 16 vCPUs (Intel Xeon)."]}}